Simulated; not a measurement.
{"formula": "LiCaMgSiN3", "space_group": "C2/m", "property": "relaxed structure and formation energy", "method": {"name": "r²SCAN", "program": "dft", "known_error": "On compounds other than oxides and halides in our tests, it missed measured formation enthalpies by 0.06 eV per atom and volumes by 1.6% on average. Its competing phases and elements may have used any of our builds. Put on one zero, their energies agreed within 0.13 meV per atom in nine of ten, but about one magnetic run in fifty ended in another state."}, "notes": ["A learned potential took the relaxation's first steps, and DFT finished it. No distortion of lower symmetry was looked for, except any that an order of spins or orbitals brings, so the crystal may be unstable against one.", "The hull is built from a list of measured and predicted phases of these elements, in the same method. Most of those were relaxed by a learned potential and then loosely by DFT, which in a few left the potential's cell as it was.", "A label such as N1 counts that element's sites, in the structure's order.", "Our list of phases has no other structure of this formula, so none was compared.", "The gap in r²SCAN is typically 20 to 30% too narrow, by our tests."], "values": {"formation_energy_eV_per_atom": -1.201, "energy_above_hull_meV_per_atom": 3, "cohesive_energy_eV_per_atom": 4.69, "band_gap_eV": 3.46, "gap_is_direct": false, "least_direct_gap_eV": 3.77, "density_g_per_cm3": 2.9, "volume_Å3_per_atom": 11.56, "magnetic_order": "none", "dimensions_of_bonding": 3, "is_polar": false, "nearest_neighbours_Å": {"Si–N": 1.72, "Li–N": 2.01, "Mg–N": 2.06, "Ca–N": 2.49}, "neighbours": {"Li": "3 N (1 at 2.01 and 2 at 2.20 Å) [LiN₃, with angles of 81 and 129°; 2 more N at 2.80 Å]", "Ca": "6 N (4 at 2.49 and 2 at 2.76 Å)", "Mg": "4 N (2 at 2.06 and 2 at 2.08 Å) [MgN₄, with angles of 95, 111, 113 and 130°]", "Si": "4 N (2 at 1.72, 1 at 1.78 and 1 at 1.80 Å) and 1 Si at 2.43 Å [SiN₄ tetrahedron, angles 95 to 115°]", "N1": "2 Si at 1.78 and 1.80 Å (85° apart), 1 Li at 2.01 Å and 2 Ca at 2.49 Å", "N2": "1 Si at 1.72 Å, 2 Mg at 2.06 and 2.08 Å, 1 Li at 2.20 Å and 2 Ca at 2.49 and 2.76 Å"}, "shortest_distances_of_other_pairs_Å": {"Li–Li": 2.39, "Li–Si": 2.56, "Mg–Mg": 2.79, "Li–Mg": 2.86, "Ca–Si": 3.01, "Li–Ca": 3.09, "Ca–Ca": 3.09, "Ca–Mg": 3.1, "Mg–Si": 3.15}, "lowest_mixture_of_other_formulas": [{"formula": "Li4Ca2MgSi2N6", "space_group": "C2/m", "share_of_atoms": 0.476, "formation_energy_eV_per_atom": -1.139, "structure_is_from": "the Materials Project"}, {"formula": "CaMg3SiN4", "space_group": "I4_1/a", "share_of_atoms": 0.286, "formation_energy_eV_per_atom": -1.2, "structure_is_from": "the Materials Project"}, {"formula": "LiCa3Si2N5", "space_group": "C2/c", "share_of_atoms": 0.175, "formation_energy_eV_per_atom": -1.33, "structure_is_from": "the Materials Project"}, {"formula": "MgSiN2", "space_group": "Pna2_1", "share_of_atoms": 0.064, "formation_energy_eV_per_atom": -1.369, "structure_is_from": "the Materials Project"}], "energy_above_that_mixture_meV_per_atom": 3}, "measured": ["Measured on LiCaMgSiN3 (C2/m): band gap 4.6 eV (powder, doped, UV/vis reflectance edge)."], "structure": {"cell": {"a": 5.55, "b": 9.82, "c": 5.984, "beta": 97.03}, "sites": [["Li", "4i", 0.1804, 0, 0.41], ["Ca", "4g", 0, 0.1804, 0], ["Mg", "4h", 0, 0.2648, 0.5], ["Si", "4i", 0.37, 0, 0.8216], ["N", "4i", 0.3081, 0, 0.1102], ["N", "8j", 0.2464, 0.3549, 0.3103]], "relaxed_in": "r²SCAN", "before_relaxation": {"source": "a calculated one from the Materials Project", "space_group": "C2/m", "cell": {"a": 5.589, "b": 9.895, "c": 6.036, "beta": 97.25}, "sites": [["Li", "4i", 0.1749, 0, 0.4067], ["Ca", "4g", 0, 0.1796, 0], ["Mg", "4h", 0, 0.2663, 0.5], ["Si", "4i", 0.3696, 0, 0.8213], ["N", "4i", 0.3084, 0, 0.1099], ["N", "8j", 0.2477, 0.3547, 0.3099]]}}, "notes_on_the_results": {"notes": ["Through its 3 N, Li shares an edge with 1 Si, and corners with 6 Ca, 4 Mg and 2 Si. Through its 6 N, Ca shares edges with 3 Ca, 2 Mg and 2 Si, and corners with 6 Li, 4 Mg and 4 Si. Through its 4 N, Mg shares edges with 2 Ca and 2 Mg, and corners with 4 Li, 4 Ca and 4 Si. Through its 4 N, Si shares edges with 1 Li, 2 Ca and 1 Si, and corners with 2 Li, 4 Ca and 4 Mg.", "The formation energy is relative to bcc Li, fcc Ca, hcp Mg, diamond Si and N₂ molecules.", "The relaxed crystal is itself among the listed phases, one from the Materials Project, and the Materials Project or the COD lists a sample in its space group.", "No moments survive from a start with parallel spins.", "The band gap is indirect, from the zone-boundary point k = (0, 1, 0.5) to the zone-boundary point k = (0, 1, 0). The least direct gap lies at a point near k = (0.2, 1, 0.17). Here k is in the reciprocal axes of the conventional cell."]}, "run_times": {"relaxation_and_ground_state": ["r²SCAN single point, 2 runs (14 atoms): 9 s (60 k-points, spin-polarised) and 16 s (240 k-points) on 4 vCPUs (AMD EPYC).", "r²SCAN relaxation (14 atoms, 60 k-points, 7 steps): 9 s on 16 vCPUs (AMD EPYC).", "r²SCAN single point with band energies (14 atoms, 60 k-points, bands at 126 k-points): 6 s on 16 vCPUs (AMD EPYC).", "r²SCAN single point with band energies, 2 runs (14 atoms, 60 k-points): 8 s (bands at 15 k-points) and 9 s (bands at 30 k-points) on 4 vCPUs (AMD EPYC).", "Together these used 6.8 vCPU-minutes."]}}